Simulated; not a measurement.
{"formula": "SrLaPt2As2", "space_group": "P-3m1", "property": "electric field gradients and quadrupole couplings", "method": {"name": "r²SCAN", "program": "dft", "known_error": "In our tests on 74 crystals, 83 quadrupole couplings of various elements lay typically 10% from the measured ones, and within 25% four times in five, though small ones can be far off."}, "notes": ["The gradients are for atoms at rest. Vzz is the tensor's principal value of largest size. A coupling is the size of eQVzz/h, for the isotope's tabulated quadrupole moment Q (Stone, IAEA, INDC(NDS)-0833, 2021).", "Spin–orbit coupling is left out, which can move the gradients at and beside Pt. In our tests it moved some heavy elements' by next to nothing, and Bi's in Bi₂Se₃ by over half."], "caution": "Some of these results are doubtful; see the notes after them.", "values": {"sites": {"Sr": {"Vzz_1e21_V_per_m2": -2.21, "asymmetry": 0.0, "isotope": "87Sr", "quadrupole_coupling_size_MHz": 16.3, "highest_NQR_line_MHz": 2.72}, "La": {"Vzz_1e21_V_per_m2": -1.92, "asymmetry": 0.0, "isotope": "139La", "quadrupole_coupling_size_MHz": 9.58, "highest_NQR_line_MHz": 2.05}, "Pt": {"Vzz_1e21_V_per_m2": null}, "As": {"Vzz_1e21_V_per_m2": -13.8, "asymmetry": 0.0, "Vzz_axis": "along c", "isotope": "75As", "quadrupole_coupling_size_MHz": 104, "highest_NQR_line_MHz": 52.0}}}, "structure": {"cell": {"a": 4.32, "c": 8.593}, "sites": [["Sr", "1a", 0, 0, 0], ["La", "1b", 0, 0, 0.5], ["Pt", "2d", "1/3", "2/3", 0.2592], ["As", "2d", "1/3", "2/3", 0.7429]], "relaxed_in": "r²SCAN", "starting_structure": "a calculated one from the Alexandria database"}, "ground_state": {"method": "r²SCAN", "program": "dft", "energy_above_hull_meV_per_atom": 0, "magnetic_order": "none"}, "notes_on_the_results": {"notes": ["In 10²¹ V/m², Vzz comes out as +28.6 (asymmetry 0.00) at Pt. That isn't given as a value, since it's what is left of large parts that cancel, on which our codes have disagreed.", "By Löwdin's projections, As's p orbital along the axis of Vzz holds 1.43 electrons, and the two across it 1.20 each on average. These counts move charge from anions to cations, so they compare only between sites with like neighbours, and to about 0.03 electron. In our tests such counts followed large changes of a gradient, but not always those of about 10%.", "At Sr and La, a coarser mesh of k-points may change the gradient by up to a quarter, or by 0.04 × 10²¹ V/m² where it is small."]}, "run_times": {"this_property": ["r²SCAN single point with electric field gradients (6 atoms, 3,630 k-points): 14 s on 16 vCPUs (AMD EPYC).", "r²SCAN single point with electric field gradients (6 atoms, 1,800 k-points): 24 s on 4 vCPUs (AMD EPYC).", "r²SCAN single point (6 atoms, 882 k-points): 22 s on 4 vCPUs (AMD EPYC).", "Together these used 6.8 vCPU-minutes."]}}